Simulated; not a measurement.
{"material": "amorphous Lu₀.₇Ga₀.₃O₁.₀₉N₀.₂₇ on Si", "family": "amorphous insulators on silicon, germanium and other cubic channels", "design": {"channel": "Si", "host": "Lu", "guest": "Ga", "share": 0.3, "nitrogen": 0.2}, "what": "one periodic stack of amorphous Lu₀.₇Ga₀.₃O₁.₀₉N₀.₂₇ and Si(001), with two interfaces", "formula": "Ga15Lu35N16O67Si88", "method": "A stack is periodic, with two abrupt interfaces on Si(001), and has no native oxide, interlayer, hydrogen or fixed charge. The insulator has just enough extra anions to take the electrons of the faces' cut bonds. The insulator was melted and quenched between the faces by the learned potential PET-MAD, with every mass set to 25 u, under restraints that keep the channel whole, its back bonds free of anions, the anions apart and the film unpolarised. Then r²SCAN relaxed it for up to about eight steps at one k-point, with the channel's inner planes held, and lined up the two sides by the potentials at their atoms. The insulator's edges are medians over 6 cells of the glass alone, which PET-MAD quenched and r²SCAN relaxed. They are from PBE0 with 1/ε∞ of exact exchange, in one snapshot of PET-MAD's zero-point and 300 K vibrations. The channel's edges are HSE06's at r²SCAN's lattice, with the valence edge raised as spin–orbit coupling raises r²SCAN's. The code is our DFT code, but for the channel's lattice and spin–orbit shift and the glass's ε∞, which are VASP's.", "check_against_measurements": {"summary": "This method failed its check, against internal photoemission from one group on 12 channels and photoemission from seven groups on silicon. Between channels, a change in the insulator's conduction edge over the channel's valence edge was 0.68 eV off (root mean square), where 0.5 was allowed and predicting no change gives 0.70. A change of insulator was 0.69 eV off for electrons, against 0.64, and 0.87 for holes, against 0.92. Without silica, both were about twice as far off as predicting no change. Against internal photoemission, the conduction edges of insulators other than silica lay 0.5 eV too low on silicon, on average, and 0.5 eV too high on germanium. Barriers for holes were 0.7 eV too high on average, and Al₂O₃'s and HfO₂'s on silicon 0.9 to 2.3 eV too high. Nine of the alloy channels weren't compared, SiGe among them. The channel's gap, which the barrier for electrons subtracts, is unchecked, as are the density, the permittivity and the bonds.", "properties": {}}, "caveats": ["The potential feels no long-range field, and it sets where the ions near the interface end up, and so the interface's dipole. Melting eight pairs again in r²SCAN moved their mean barriers by up to 0.7 eV, and the standard errors leave that out.", "A stack has a gap if r²SCAN gives it over 0.3 eV at its one k-point. The others are averaged in, and the mean is unsound if they are the majority.", "By our own rule, a cell is partly crystallised if its cations' strongest Bragg peak is over half a perfect crystal's. Glassy ones have 0.15 to 0.4 of it, and some lie between.", "The hybrid's gaps of these glasses can miss those of real films by about 2 eV either way. Silica's is 9.9 eV against a measured 8.9 (Afanas'ev and Stesmans, 2000)."], "against_photoemission": "This very pair wasn't compared. In the check's Lu₂O₃ on Si, the insulator's conduction edge over the channel's valence edge is 0.32 eV below one group's measured value, and the barrier for holes is 0.57 eV above what follows from that group's gap of the insulator. Nitrogen moves the valence edge, and this design may miss by another amount.", "this_stack": {"electron_barrier_ev": 0.971, "hole_barrier_ev": 2.103, "r2scan_gap_at_one_k_point_ev": 0.356}, "mean_of_all_stacks": {"electron_barrier_ev": 1.0, "hole_barrier_ev": 2.075, "percent_with_a_gap": 60.0}, "partly_crystallised": false, "strongest_bragg_peak_of_the_cations": 0.379, "mean_atom_of_the_channel_faces": {"bonds_to_insulator_anions": 1.875, "bonds_to_insulator_cations": 0.0, "bonds_along_the_face": 0.125, "share_with_under_four_bonds": 0.0}, "largest_force_left_ev_angstrom": 0.101, "quench_ps": 14.7, "structure_from_learned_potential": {"lattice_angstrom": [[10.88, 0.0, 0.0], [0.0, 10.88, 0.0], [0.0, 0.0, 31.469]], "sites_fractional": [["Si", 0.967, 0.9668, 0.4394], ["Si", 0.3002, 0.2813, 0.4311], ["Si", 0.0149, 0.5197, 0.434], ["Si", 0.2366, 0.7164, 0.4338], ["Si", 0.5232, 0.0243, 0.4323], ["Si", 0.7229, 0.2201, 0.4337], ["Si", 0.4515, 0.4572, 0.4268], ["Si", 0.7474, 0.7683, 0.4341], ["Si", 0.1265, 0.3704, 0.3929], ["Si", 0.3803, 0.1271, 0.3871], ["Si", 0.122, 0.8695, 0.3946], ["Si", 0.3674, 0.6156, 0.3852], ["Si", 0.6183, 0.3647, 0.3893], ["Si", 0.8732, 0.1169, 0.3919], ["Si", 0.6199, 0.8768, 0.3873], ["Si", 0.8675, 0.6256, 0.3916], ["Si", 0.999, 0.2461, 0.3487], ["Si", 0.2461, 0.9967, 0.3485], ["Si", 0.9978, 0.749, 0.3476], ["Si", 0.2414, 0.4924, 0.3444], ["Si", 0.4992, 0.249, 0.3432], ["Si", 0.7498, 0.9994, 0.3456], ["Si", 0.4966, 0.7471, 0.3457], ["Si", 0.7464, 0.4967, 0.3478], ["Si", 0.125, 0.125, 0.3025], ["Si", 0.375, 0.375, 0.3025], ["Si", 0.125, 0.625, 0.3025], ["Si", 0.375, 0.875, 0.3025], ["Si", 0.625, 0.125, 0.3025], ["Si", 0.875, 0.375, 0.3025], ["Si", 0.625, 0.625, 0.3025], ["Si", 0.875, 0.875, 0.3025], ["Si", 0.0, 0.0, 0.2593], ["Si", 0.25, 0.25, 0.2593], ["Si", 0.0, 0.5, 0.2593], ["Si", 0.25, 0.75, 0.2593], ["Si", 0.5, 0.0, 0.2593], ["Si", 0.75, 0.25, 0.2593], ["Si", 0.5, 0.5, 0.2593], ["Si", 0.75, 0.75, 0.2593], ["Si", 0.125, 0.375, 0.2161], ["Si", 0.375, 0.125, 0.2161], ["Si", 0.125, 0.875, 0.2161], ["Si", 0.375, 0.625, 0.2161], ["Si", 0.625, 0.375, 0.2161], ["Si", 0.875, 0.125, 0.2161], ["Si", 0.625, 0.875, 0.2161], ["Si", 0.875, 0.625, 0.2161], ["Si", 0.0, 0.25, 0.1729], ["Si", 0.25, 0.0, 0.1729], ["Si", 0.0, 0.75, 0.1729], ["Si", 0.25, 0.5, 0.1729], ["Si", 0.5, 0.25, 0.1729], ["Si", 0.75, 0.0, 0.1729], ["Si", 0.5, 0.75, 0.1729], ["Si", 0.75, 0.5, 0.1729], ["Si", 0.125, 0.125, 0.1296], ["Si", 0.375, 0.375, 0.1296], ["Si", 0.125, 0.625, 0.1296], ["Si", 0.375, 0.875, 0.1296], ["Si", 0.625, 0.125, 0.1296], ["Si", 0.875, 0.375, 0.1296], ["Si", 0.625, 0.625, 0.1296], ["Si", 0.875, 0.875, 0.1296], ["Si", 0.998, 0.9994, 0.0883], ["Si", 0.2479, 0.2542, 0.0849], ["Si", 0.9991, 0.4956, 0.0861], ["Si", 0.255, 0.7512, 0.0869], ["Si", 0.4978, 0.9987, 0.0847], ["Si", 0.7505, 0.2522, 0.0839], ["Si", 0.5057, 0.4935, 0.0845], ["Si", 0.743, 0.7578, 0.0862], ["Si", 0.1124, 0.3655, 0.0388], ["Si", 0.3813, 0.1346, 0.0424], ["Si", 0.1323, 0.8863, 0.0467], ["Si", 0.382, 0.6259, 0.0439], ["Si", 0.6309, 0.3751, 0.0358], ["Si", 0.8744, 0.116, 0.0431], ["Si", 0.6118, 0.8689, 0.0378], ["Si", 0.8731, 0.6309, 0.0477], ["Si", 0.0051, 0.2084, 0.9922], ["Si", 0.2348, 0.0296, 0.0028], ["Si", 0.0275, 0.7349, 0.0105], ["Si", 0.2377, 0.5149, 0.006], ["Si", 0.5223, 0.2231, 0.9914], ["Si", 0.7309, 0.0096, 0.0], ["Si", 0.5122, 0.7177, 0.9907], ["Si", 0.7453, 0.5328, 0.9982], ["N", 0.8496, 0.4747, 0.8578], ["O", 0.1022, 0.9044, 0.8827], ["Ga", 0.2817, 0.4702, 0.8255], ["O", 0.4665, 0.7515, 0.7511], ["Ga", 0.9916, 0.7999, 0.5957], ["Ga", 0.0541, 0.3636, 0.681], ["Lu", 0.276, 0.8628, 0.9109], ["O", 0.6391, 0.1237, 0.98], ["N", 0.7402, 0.7505, 0.707], ["O", 0.124, 0.6213, 0.4479], ["Lu", 0.076, 0.1052, 0.859], ["Lu", 0.5037, 0.2449, 0.8675], ["N", 0.0162, 0.9736, 0.5916], ["Lu", 0.2635, 0.2956, 0.9246], ["Lu", 0.7958, 0.3114, 0.8185], ["O", 0.8841, 0.0381, 0.8701], ["Lu", 0.6431, 0.7902, 0.6093], ["Lu", 0.0289, 0.5804, 0.9339], ["O", 0.9267, 0.2142, 0.9486], ["Lu", 0.1218, 0.7184, 0.8389], ["O", 0.0948, 0.4044, 0.9119], ["Lu", 0.3253, 0.2362, 0.6397], ["Lu", 0.6361, 0.0154, 0.5266], ["N", 0.1098, 0.5099, 0.8167], ["Lu", 0.3758, 0.8639, 0.7031], ["Lu", 0.2724, 0.1845, 0.7547], ["O", 0.5274, 0.1943, 0.6327], ["N", 0.6371, 0.1067, 0.4564], ["O", 0.814, 0.0177, 0.67], ["Lu", 0.852, 0.0833, 0.6035], ["Ga", 0.5109, 0.2399, 0.5737], ["O", 0.347, 0.3198, 0.5804], ["O", 0.6596, 0.7289, 0.4729], ["O", 0.2009, 0.3924, 0.6537], ["O", 0.7781, 0.141, 0.7844], ["O", 0.8934, 0.4717, 0.5665], ["O", 0.6571, 0.599, 0.607], ["Lu", 0.3482, 0.4745, 0.7062], ["Ga", 0.6393, 0.7802, 0.7559], ["O", 0.6061, 0.073, 0.8777], ["O", 0.5577, 0.4827, 0.725], ["O", 0.7828, 0.3144, 0.4661], ["Ga", 0.3787, 0.7568, 0.8043], ["N", 0.382, 0.8812, 0.8492], ["Lu", 0.4838, 0.6998, 0.5043], ["O", 0.0805, 0.6503, 0.6112], ["O", 0.6899, 0.3003, 0.8948], ["O", 0.9603, 0.7963, 0.8033], ["O", 0.1378, 0.1337, 0.9803], ["O", 0.3036, 0.9557, 0.9665], ["N", 0.6492, 0.9137, 0.7942], ["O", 0.114, 0.3112, 0.7345], ["O", 0.6261, 0.6199, 0.9829], ["O", 0.8566, 0.8656, 0.4493], ["O", 0.6645, 0.1845, 0.7096], ["Lu", 0.764, 0.5417, 0.7242], ["Lu", 0.8429, 0.553, 0.6234], ["Ga", 0.0791, 0.945, 0.5337], ["O", 0.467, 0.51, 0.4756], ["Lu", 0.7765, 0.3476, 0.5299], ["O", 0.4823, 0.8751, 0.6435], ["Lu", 0.3787, 0.5751, 0.9044], ["O", 0.3846, 0.273, 0.7033], ["Ga", 0.019, 0.4139, 0.86], ["N", 0.402, 0.6084, 0.8334], ["O", 0.9848, 0.5259, 0.6824], ["O", 0.8402, 0.7501, 0.6127], ["O", 0.2981, 0.4725, 0.9609], ["O", 0.2267, 0.0077, 0.7141], ["O", 0.1916, 0.4939, 0.5448], ["Ga", 0.3104, 0.0324, 0.8329], ["O", 0.7544, 0.4299, 0.6681], ["O", 0.4443, 0.459, 0.6424], ["Lu", 0.5851, 0.8944, 0.8596], ["O", 0.2238, 0.7723, 0.7795], ["O", 0.9588, 0.4845, 0.4794], ["N", 0.4689, 0.0922, 0.5497], ["O", 0.3178, 0.7429, 0.475], ["O", 0.9203, 0.9851, 0.7426], ["Ga", 0.8684, 0.8626, 0.698], ["Lu", 0.1002, 0.0157, 0.6574], ["Lu", 0.1017, 0.9074, 0.7576], ["N", 0.0005, 0.2689, 0.8273], ["Lu", 0.5851, 0.3415, 0.678], ["O", 0.9896, 0.2066, 0.6649], ["N", 0.2992, 0.2376, 0.4829], ["O", 0.9827, 0.769, 0.9631], ["Lu", 0.3495, 0.4057, 0.5202], ["N", 0.1649, 0.0548, 0.8002], ["O", 0.5372, 0.8354, 0.5524], ["Ga", 0.0359, 0.3801, 0.7809], ["O", 0.2596, 0.6405, 0.6776], ["O", 0.2469, 0.9704, 0.5335], ["O", 0.8682, 0.3922, 0.7585], ["Lu", 0.8386, 0.9632, 0.8068], ["O", 0.9714, 0.6852, 0.8818], ["O", 0.4972, 0.002, 0.7196], ["Lu", 0.6067, 0.0359, 0.6644], ["N", 0.8394, 0.5051, 0.9569], ["Lu", 0.8561, 0.1629, 0.7205], ["Lu", 0.2623, 0.5338, 0.6068], ["Lu", 0.917, 0.8628, 0.9084], ["O", 0.2141, 0.6736, 0.9014], ["O", 0.03, 0.7768, 0.5371], ["O", 0.4165, 0.1439, 0.8045], ["Lu", 0.8298, 0.6634, 0.834], ["O", 0.7769, 0.1604, 0.5482], ["O", 0.5971, 0.3207, 0.8114], ["O", 0.3415, 0.4162, 0.7724], ["O", 0.689, 0.9822, 0.5979], ["Lu", 0.7657, 0.1285, 0.9161], ["O", 0.6891, 0.6189, 0.7857], ["O", 0.2698, 0.051, 0.6285], ["Lu", 0.381, 0.9452, 0.584], ["O", 0.2639, 0.1277, 0.8838], ["N", 0.0379, 0.8297, 0.6843], ["O", 0.4142, 0.5903, 0.5625], ["Lu", 0.5848, 0.1025, 0.7702], ["O", 0.4478, 0.969, 0.4731], ["O", 0.7921, 0.9622, 0.9553], ["N", 0.3562, 0.3875, 0.8733], ["O", 0.4552, 0.2516, 0.9464], ["O", 0.0187, 0.0133, 0.4845], ["O", 0.756, 0.8055, 0.8709], ["Ga", 0.5355, 0.4982, 0.5908], ["Lu", 0.5258, 0.493, 0.7922], ["Ga", 0.0909, 0.6687, 0.6724], ["O", 0.4505, 0.7355, 0.9434], ["Ga", 0.3479, 0.0859, 0.5044], ["O", 0.1285, 0.6219, 0.9949], ["Lu", 0.0285, 0.5782, 0.532], ["Ga", 0.7825, 0.4333, 0.9094], ["N", 0.5879, 0.3768, 0.5529]]}, "structure_after_r2scan": {"lattice_angstrom": [[10.88, 0.0, 0.0], [0.0, 10.88, 0.0], [0.0, 0.0, 31.469]], "sites_fractional": [["Si", 0.9729, 0.97, 0.4392], ["Si", 0.3061, 0.2837, 0.4313], ["Si", 0.0147, 0.5156, 0.4352], ["Si", 0.2358, 0.7136, 0.436], ["Si", 0.5263, 0.0222, 0.4317], ["Si", 0.723, 0.2212, 0.4329], ["Si", 0.4557, 0.4588, 0.4271], ["Si", 0.7534, 0.7719, 0.4349], ["Si", 0.1287, 0.3689, 0.3936], ["Si", 0.3816, 0.1272, 0.3869], ["Si", 0.1246, 0.8685, 0.3944], ["Si", 0.3689, 0.6167, 0.3859], ["Si", 0.6192, 0.3692, 0.3882], ["Si", 0.877, 0.1181, 0.3912], ["Si", 0.6232, 0.8753, 0.387], ["Si", 0.8702, 0.6255, 0.3926], ["Si", 0.0005, 0.2481, 0.3486], ["Si", 0.2475, 0.997, 0.3486], ["Si", 0.9985, 0.7488, 0.3483], ["Si", 0.2422, 0.4931, 0.3454], ["Si", 0.5005, 0.2494, 0.3436], ["Si", 0.7512, 0.0001, 0.3461], ["Si", 0.497, 0.7478, 0.3461], ["Si", 0.7491, 0.4987, 0.3479], ["Si", 0.125, 0.125, 0.3025], ["Si", 0.375, 0.375, 0.3025], ["Si", 0.125, 0.625, 0.3025], ["Si", 0.375, 0.875, 0.3025], ["Si", 0.625, 0.125, 0.3025], ["Si", 0.875, 0.375, 0.3025], ["Si", 0.625, 0.625, 0.3025], ["Si", 0.875, 0.875, 0.3025], ["Si", 0.0, 0.0, 0.2593], ["Si", 0.25, 0.25, 0.2593], ["Si", 0.0, 0.5, 0.2593], ["Si", 0.25, 0.75, 0.2593], ["Si", 0.5, 0.0, 0.2593], ["Si", 0.75, 0.25, 0.2593], ["Si", 0.5, 0.5, 0.2593], ["Si", 0.75, 0.75, 0.2593], ["Si", 0.125, 0.375, 0.2161], ["Si", 0.375, 0.125, 0.2161], ["Si", 0.125, 0.875, 0.2161], ["Si", 0.375, 0.625, 0.2161], ["Si", 0.625, 0.375, 0.2161], ["Si", 0.875, 0.125, 0.2161], ["Si", 0.625, 0.875, 0.2161], ["Si", 0.875, 0.625, 0.2161], ["Si", 0.0, 0.25, 0.1729], ["Si", 0.25, 0.0, 0.1729], ["Si", 0.0, 0.75, 0.1729], ["Si", 0.25, 0.5, 0.1729], ["Si", 0.5, 0.25, 0.1729], ["Si", 0.75, 0.0, 0.1729], ["Si", 0.5, 0.75, 0.1729], ["Si", 0.75, 0.5, 0.1729], ["Si", 0.125, 0.125, 0.1296], ["Si", 0.375, 0.375, 0.1296], ["Si", 0.125, 0.625, 0.1296], ["Si", 0.375, 0.875, 0.1296], ["Si", 0.625, 0.125, 0.1296], ["Si", 0.875, 0.375, 0.1296], ["Si", 0.625, 0.625, 0.1296], ["Si", 0.875, 0.875, 0.1296], ["Si", 0.998, 0.9999, 0.0884], ["Si", 0.2481, 0.255, 0.0853], ["Si", 0.9996, 0.4967, 0.0864], ["Si", 0.2549, 0.7519, 0.0874], ["Si", 0.4981, 0.9995, 0.085], ["Si", 0.7499, 0.2529, 0.0845], ["Si", 0.5056, 0.4948, 0.0848], ["Si", 0.7436, 0.7582, 0.0866], ["Si", 0.1152, 0.3693, 0.039], ["Si", 0.3831, 0.1374, 0.0431], ["Si", 0.1345, 0.8883, 0.0471], ["Si", 0.3831, 0.629, 0.0445], ["Si", 0.6337, 0.3787, 0.0364], ["Si", 0.8757, 0.1199, 0.044], ["Si", 0.6154, 0.8723, 0.0381], ["Si", 0.8758, 0.6339, 0.0484], ["Si", 0.0068, 0.2153, 0.9941], ["Si", 0.2361, 0.0335, 0.0038], ["Si", 0.0286, 0.739, 0.0107], ["Si", 0.2394, 0.52, 0.0062], ["Si", 0.5256, 0.2282, 0.993], ["Si", 0.7341, 0.0151, 0.0003], ["Si", 0.5165, 0.7212, 0.9927], ["Si", 0.7491, 0.5367, 0.9991], ["N", 0.8622, 0.4862, 0.8594], ["O", 0.1099, 0.9178, 0.883], ["Ga", 0.2944, 0.4842, 0.8254], ["O", 0.4777, 0.7657, 0.7507], ["Ga", 0.006, 0.8112, 0.5941], ["Ga", 0.0707, 0.377, 0.6785], ["Lu", 0.2834, 0.8758, 0.9101], ["O", 0.6414, 0.129, 0.9812], ["N", 0.7528, 0.766, 0.7065], ["O", 0.1221, 0.619, 0.4508], ["Lu", 0.0867, 0.1179, 0.8571], ["Lu", 0.5138, 0.2576, 0.8658], ["N", 0.0314, 0.9848, 0.5905], ["Lu", 0.2725, 0.3059, 0.9238], ["Lu", 0.8091, 0.3289, 0.8164], ["O", 0.8933, 0.0528, 0.8704], ["Lu", 0.6586, 0.8002, 0.6092], ["Lu", 0.0304, 0.5887, 0.9331], ["O", 0.9276, 0.2256, 0.9509], ["Lu", 0.131, 0.7304, 0.8386], ["O", 0.1018, 0.4121, 0.9127], ["Lu", 0.3445, 0.2498, 0.6375], ["Lu", 0.6595, 0.02, 0.5265], ["N", 0.1225, 0.5249, 0.8179], ["Lu", 0.3906, 0.8774, 0.7018], ["Lu", 0.2828, 0.1965, 0.7527], ["O", 0.5439, 0.202, 0.6312], ["N", 0.6402, 0.106, 0.4547], ["O", 0.8303, 0.0316, 0.6689], ["Lu", 0.8706, 0.0966, 0.6022], ["Ga", 0.5371, 0.2487, 0.571], ["O", 0.3756, 0.3255, 0.5766], ["O", 0.6686, 0.7318, 0.4743], ["O", 0.2169, 0.4036, 0.6506], ["O", 0.7927, 0.1571, 0.7831], ["O", 0.9153, 0.4853, 0.5666], ["O", 0.6666, 0.6101, 0.6115], ["Lu", 0.3642, 0.4863, 0.7054], ["Ga", 0.6502, 0.7977, 0.7549], ["O", 0.6136, 0.0847, 0.877], ["O", 0.5711, 0.4948, 0.7235], ["O", 0.7778, 0.321, 0.4641], ["Ga", 0.3892, 0.7683, 0.8041], ["N", 0.391, 0.8932, 0.8486], ["Lu", 0.4905, 0.7075, 0.5044], ["O", 0.111, 0.6753, 0.6094], ["O", 0.6946, 0.3121, 0.8956], ["O", 0.9706, 0.809, 0.8028], ["O", 0.1349, 0.1339, 0.9826], ["O", 0.3063, 0.9641, 0.9668], ["N", 0.6604, 0.9313, 0.7932], ["O", 0.126, 0.3283, 0.7331], ["O", 0.6291, 0.6224, 0.9842], ["O", 0.8597, 0.8729, 0.45], ["O", 0.6791, 0.1964, 0.7083], ["Lu", 0.7718, 0.5591, 0.7236], ["Lu", 0.854, 0.5584, 0.623], ["Ga", 0.0938, 0.955, 0.5325], ["O", 0.4746, 0.5126, 0.4758], ["Lu", 0.809, 0.3563, 0.5276], ["O", 0.4987, 0.8869, 0.6428], ["Lu", 0.3851, 0.5874, 0.9053], ["O", 0.3976, 0.2842, 0.7022], ["Ga", 0.0318, 0.4241, 0.8598], ["N", 0.4159, 0.6212, 0.834], ["O", 0.0031, 0.5398, 0.6782], ["O", 0.8576, 0.7558, 0.6123], ["O", 0.3029, 0.4813, 0.9612], ["O", 0.2407, 0.021, 0.7133], ["O", 0.2001, 0.5001, 0.547], ["Ga", 0.3222, 0.0447, 0.8315], ["O", 0.7747, 0.4349, 0.6698], ["O", 0.4575, 0.4658, 0.6411], ["Lu", 0.5943, 0.9069, 0.8581], ["O", 0.2336, 0.7822, 0.7798], ["O", 0.9623, 0.4777, 0.4814], ["N", 0.4913, 0.1008, 0.5467], ["O", 0.3148, 0.7385, 0.4777], ["O", 0.9331, 0.9978, 0.7422], ["Ga", 0.8832, 0.8748, 0.697], ["Lu", 0.1166, 0.0292, 0.6564], ["Lu", 0.1141, 0.918, 0.7567], ["N", 0.0139, 0.2832, 0.825], ["Lu", 0.6019, 0.353, 0.6761], ["O", 0.0086, 0.2172, 0.6636], ["N", 0.3081, 0.2413, 0.4833], ["O", 0.983, 0.7759, 0.9636], ["Lu", 0.3491, 0.4129, 0.5191], ["N", 0.1771, 0.0667, 0.7987], ["O", 0.5527, 0.8429, 0.5519], ["Ga", 0.0502, 0.4002, 0.78], ["O", 0.2772, 0.6531, 0.6768], ["O", 0.2618, 0.9789, 0.5344], ["O", 0.882, 0.4235, 0.7602], ["Lu", 0.8501, 0.978, 0.8063], ["O", 0.9795, 0.6994, 0.8817], ["O", 0.5125, 0.0141, 0.7186], ["Lu", 0.6235, 0.0477, 0.6635], ["N", 0.8449, 0.5139, 0.9579], ["Lu", 0.8713, 0.1741, 0.7186], ["Lu", 0.2788, 0.5514, 0.607], ["Lu", 0.9249, 0.8751, 0.9083], ["O", 0.2219, 0.6863, 0.9012], ["O", 0.0397, 0.7889, 0.5349], ["O", 0.428, 0.1575, 0.8033], ["Lu", 0.8406, 0.675, 0.8336], ["O", 0.8021, 0.165, 0.5445], ["O", 0.6092, 0.335, 0.8108], ["O", 0.3533, 0.4322, 0.7717], ["O", 0.7089, 0.9917, 0.5965], ["Lu", 0.7716, 0.1395, 0.9162], ["O", 0.6973, 0.6355, 0.7853], ["O", 0.2872, 0.0639, 0.6275], ["Lu", 0.4002, 0.9595, 0.5834], ["O", 0.2743, 0.1373, 0.8829], ["N", 0.0534, 0.8432, 0.6844], ["O", 0.4317, 0.5943, 0.561], ["Lu", 0.5978, 0.1178, 0.7688], ["O", 0.4473, 0.9657, 0.4712], ["O", 0.7965, 0.9723, 0.9553], ["N", 0.3659, 0.399, 0.8734], ["O", 0.4595, 0.2591, 0.9482], ["O", 0.0312, 0.0204, 0.4828], ["O", 0.7644, 0.8167, 0.8703], ["Ga", 0.5534, 0.5052, 0.5905], ["Lu", 0.5377, 0.5066, 0.7913], ["Ga", 0.1081, 0.6841, 0.6707], ["O", 0.456, 0.7433, 0.9455], ["Ga", 0.3631, 0.0905, 0.5035], ["O", 0.1285, 0.6253, 0.995], ["Lu", 0.0438, 0.5906, 0.53], ["Ga", 0.7908, 0.4418, 0.9099], ["N", 0.6344, 0.3827, 0.5605]]}, "definitions": "The barrier for holes is the channel's valence edge less the insulator's, and that for electrons is the insulator's conduction edge less the channel's. By our own rule, the glass's valence edge passes over one filled level for every 20 anions, which in oxides usually puts it 0.2 to 0.7 eV under the highest, and with nitrogen can put it further. Its conduction edge passes over up to as many empty levels that are spread over fewer than ten atoms.", "run_times": ["r²SCAN and HSE06 on the channel's crystal in our DFT code (8 atoms): 26 s on 16 vCPUs (Intel Xeon).", "melt, quench and vibrations of the glass with PET-MAD, 6 runs (111 atoms): 1,173 to 3,582 s each on 4 vCPUs (AMD EPYC, Intel Xeon).", "r²SCAN relaxation of the glass in our DFT code, 6 runs (111 atoms): 244 to 624 s each on 16 vCPUs (AMD EPYC, Intel Xeon).", "levels of the glass in our DFT code, once with HSE06 and twice with dielectric-dependent PBE0, 6 runs (111 atoms): 825 to 2,469 s each on 16 vCPUs (Intel Xeon).", "melt and quench of the insulator on the channel with PET-MAD, 10 runs (221 atoms): 645 to 1,424 s each on 16 vCPUs (AMD EPYC, Intel Xeon).", "r²SCAN relaxation of the stack in our DFT code, 10 runs (221 atoms): 198 to 545 s each on 16 vCPUs (AMD EPYC, Intel Xeon)."]}